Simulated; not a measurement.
{"formula": "InICl2", "space_group": "P-1", "property": "relaxed structure and formation energy", "method": {"name": "r²SCAN+rVV10", "program": "dft", "known_error": "On layered crystals in our tests, it missed measured formation enthalpies by 0.08 eV per atom and volumes by 1.9% on average. Its competing phases and elements may have used any of our builds. Put on one zero, their energies agreed within 0.13 meV per atom in nine of ten, but about one magnetic run in fifty ended in another state."}, "notes": ["A learned potential took the relaxation's first steps, and DFT finished it. No distortion of lower symmetry was looked for, except any that an order of spins or orbitals brings, so the crystal may be unstable against one.", "The values with spin–orbit coupling rest on a further run, with no atom moved. All the others leave it out.", "The hull is built from a list of measured and predicted phases of these elements, in the same method. Most of those were relaxed by a learned potential and then loosely by DFT, which in a few left the potential's cell as it was.", "A label such as Cl1 counts that element's sites, in the structure's order.", "The formation energy is relative to fcc In, solid I₂ and Cl₂ molecules.", "Our list of phases has no other structure of this formula, so none was compared.", "The gap of a halide in r²SCAN+rVV10 is typically 25 to 35% too narrow, by our tests.", "With spin–orbit coupling a gap in r²SCAN+rVV10 is usually too narrow, so it needn't be nearer the real one than the gap without."], "values": {"formation_energy_eV_per_atom": -1.169, "energy_above_hull_meV_per_atom": 9, "cohesive_energy_eV_per_atom": 2.85, "band_gap_eV": 2.95, "gap_is_direct": false, "least_direct_gap_eV": 3.05, "density_g_per_cm3": 4.11, "volume_Å3_per_atom": 31.56, "magnetic_order": "none", "formation_energy_with_spin_orbit_eV_per_atom": -1.165, "band_gap_with_spin_orbit_eV": 2.8, "least_direct_gap_with_spin_orbit_eV": 2.89, "dimensions_of_bonding": 2, "is_polar": false, "nearest_neighbours_Å": {"In–Cl": 2.55, "In–I": 2.87}, "neighbours": {"In": "4 Cl (1 at 2.55 and 3 at 2.56 Å) and 2 I at 2.87 Å [InCl₄I₂ octahedron, angles 84 to 95°]", "I": "2 In at 2.87 Å (90° apart)", "Cl1": "2 In at 2.55 and 2.56 Å (95° apart)", "Cl2": "2 In at 2.56 Å (96° apart)"}, "shortest_distances_of_other_pairs_Å": {"In–In": 3.78}, "lowest_mixture_of_other_formulas": [{"formula": "InCl3", "space_group": "C2/m", "share_of_atoms": 0.667, "formation_energy_eV_per_atom": -1.461, "structure_is_by_analogy": true}, {"formula": "InI3", "space_group": "C2/m", "share_of_atoms": 0.333, "formation_energy_eV_per_atom": -0.614, "structure_is_by_analogy": true}], "energy_above_that_mixture_meV_per_atom": 9}, "structure": {"cell": {"a": 6.438, "b": 6.844, "c": 7.553, "alpha": 62.76, "beta": 65.23, "gamma": 62.14}, "sites": [["In", "2i", 0.1676, 0.1652, -0.0004], ["I", "2i", 0.2507, 0.5984, 0.7362], ["Cl", "2i", 0.0703, 0.7871, 0.2242], ["Cl", "2i", 0.4427, 0.0539, 0.2199]], "relaxed_in": "r²SCAN+rVV10", "before_relaxation": {"source": "a calculated one from the Open Quantum Materials Database", "space_group": "P-1", "cell": {"a": 6.579, "b": 6.974, "c": 7.847, "alpha": 64.95, "beta": 65.58, "gamma": 62.06}, "sites": [["In", "2i", 0.1681, 0.1644, 0.0001], ["I", "2i", 0.2408, 0.5852, 0.744], ["Cl", "2i", 0.0662, 0.8037, 0.2119], ["Cl", "2i", 0.4406, 0.0569, 0.2118]]}}, "notes_on_the_results": {"notes": ["Through its 2 I and 4 Cl, In shares edges with 3 In.", "The strongest bonds, judged by their lengths, form layers, and the shortest contact between those is I–Cl at 3.86 Å.", "No moments survive from a start with parallel spins.", "The band gap is indirect, from a point near k = (0.13, 0.15, 0.11) to the zone-boundary point k = (0.5, 0, 0). The least direct gap lies at Γ. Here k is in the reciprocal axes of the conventional cell."]}, "run_times": {"relaxation_and_ground_state": ["The learned potential PET-MAD, first guess at the structure, which DFT may not use (8 atoms): 12 s on 4 vCPUs (AMD EPYC).", "r²SCAN+rVV10 single point (8 atoms, 48 k-points, spin-polarised): 9 s on 16 vCPUs (Intel Xeon).", "r²SCAN+rVV10 single point (8 atoms, 3×3×3 k-mesh): 12 s on 4 vCPUs (Intel Xeon).", "r²SCAN+rVV10 relaxation, 2 runs (8 atoms): 14 s (180 k-points, 2 steps) and 15 s (48 k-points, 8 steps) on 16 vCPUs (Intel Xeon).", "r²SCAN+rVV10 single point with band energies, 3 runs (8 atoms, 48 k-points): from 8 s (bands at 155 k-points) to 12 s (bands at 75 k-points) on 16 vCPUs (Intel Xeon), summing to 30 s.", "r²SCAN+rVV10 single point with band energies (8 atoms, 48 k-points, bands at 15 k-points): 13 s on 4 vCPUs (Intel Xeon).", "r²SCAN+rVV10+SOC single point with band energies, 2 runs (8 atoms, 3×3×3 k-mesh): 8 s (with a search for the band edges over many further k-points) and 12 s (bands at 15 k-points) on 16 vCPUs.", "Together these used 26 vCPU-minutes."]}}